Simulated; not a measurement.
{"formula": "Ni2MnGe", "space_group": "Cmcm", "property": "electric field gradients and quadrupole couplings", "method": {"name": "r²SCAN", "program": "our DFT code", "known_error": "In our tests on 74 crystals, none a known magnet or with a U, 83 quadrupole couplings lay typically 10% from the measured ones, but small ones can be far off, and in four salts with nearly degenerate d orbitals Fe's Mössbauer splittings were mostly 1.6 to 3 times too large."}, "notes": ["The gradients are for atoms at rest. Vzz is the tensor's principal value of largest size. A coupling is the size of eQVzz/h, for the isotope's tabulated quadrupole moment Q (Stone, IAEA, INDC(NDS)-0833, 2021).", "The gradient at Ni is less sure than the known error says. In our repeats of gradients over 0.3 × 10²¹ V/m² that passed our other checks, our DFT code's and VASP's sizes differed by over a quarter at 17 of 48 sites of Ni and 12 of 44 of Ir, against 4% of all others.", "The gradients are those of the magnetic state, whose order, uneven filling of the orbitals or slight distortion can give a site a gradient or an asymmetry that the structure's symmetry forbids. Where it makes a site's atoms differ, the largest is given. An NQR line leaves out the hyperfine field of that order, which would split it.", "The remaining notes are on the crystal's structure and ground state.", "r²SCAN can give a metal moments that are too large, or that the real one lacks, and can choose the wrong order."], "caution": "Some of these results are doubtful; see the notes after them.", "structure": {"cell": {"a": 3.092, "b": 9.739, "c": 6.711}, "sites": [["Ni", "8f", 0, 0.1279, 0.046], ["Mn", "4c", 0, 0.4683, 0.25], ["Ge", "4c", 0, 0.7454, 0.25]], "relaxed_in": "r²SCAN", "starting_structure": "a calculated one from the Alexandria database"}, "values": {"sites": {"Ni": {"Vzz_1e21_V_per_m2": -1.35, "asymmetry": 0.37, "isotope": "61Ni", "quadrupole_coupling_size_MHz": 5.27, "highest_NQR_line_MHz": 2.7}, "Mn": {"Vzz_1e21_V_per_m2": 3.19, "asymmetry": 0.03, "Vzz_axis": "along b (towards a neighbouring Ge)", "isotope": "55Mn", "quadrupole_coupling_size_MHz": 25.5, "highest_NQR_line_MHz": 7.63}, "Ge": {"Vzz_1e21_V_per_m2": 7.24, "asymmetry": 0.96, "isotope": "73Ge", "quadrupole_coupling_size_MHz": 34.3, "highest_NQR_line_MHz": 5.26}}}, "ground_state": {"method": "r²SCAN", "program": "our DFT code", "energy_above_hull_meV_per_atom": 45, "magnetic_order": "ferromagnetic"}, "notes_on_the_results": {"notes": ["By Löwdin's projections, Mn's d orbitals hold 5.58 electrons, and dxy + dx²−y² − (dxz + dyz)/2 − dz² is +0.07, with z along the axis of Vzz. These counts move charge from anions to cations, so they compare only between sites with like neighbours, and to about 0.03 electron. A positive imbalance makes Vzz more positive, but uneven p orbitals, which aren't counted, often outweigh it.", "At Ni and Ge, a coarser mesh of k-points may change the gradient by up to a quarter, or by 0.04 × 10²¹ V/m² where it is small.", "Where the asymmetry is near 1, Vzz's sign and axis say little.", "The remaining notes are on the crystal's structure and ground state.", "Another structure of this formula, one from the Materials Project in space group Fm-3m, lies 20 meV per atom below the crystal."]}, "run_times": {"this_property": ["Our DFT code, r²SCAN single point with electric field gradients, 2 runs (8 atoms, spin-polarised): 1.8 min (1,920 k-points) and 4.1 min (3,888 k-points) on 16 vCPUs (Intel Xeon).", "Our DFT code, r²SCAN single point (8 atoms, 960 k-points, spin-polarised): 20 s on 16 vCPUs (AMD EPYC).", "Together these used 99 vCPU-minutes."]}}